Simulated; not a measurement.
{"formula": "BaTi(PO4)2", "space_group": "C2/m", "property": "Seebeck coefficient against doping and temperature", "of": {"carriers": "electrons"}, "method": {"name": "Boltzmann equation at a constant relaxation time, on r²SCAN's bands with spin–orbit coupling", "program": "The DFT code and BoltzTraP2 26.3.1", "known_error": "In our only tests with gaps over 1 eV in r²SCAN, on three oxides and TiCoSb, whose gaps reach 2.2 eV, it fell short of all 14 measured coefficients, typically by a third."}, "notes": ["BoltzTraP2 interpolated the bands from 238 k-points that symmetry leaves distinct, and misses further points near the edges by about 1 meV.", "Each mass is that of one parabolic band with as many electrons and the same conductivity or Seebeck coefficient.", "While one sign of carrier conducts, the coefficient depends on how the relaxation time changes with energy, and not on its length. The second set of values has scattering in proportion to the density of states, which in doped crystals missed measurements by more, nearly always falling short, and sometimes had the wrong sign.", "The highest power factor is sought among the dopings of 10¹⁷ to 10²¹ per cm³ that give the coefficient the carriers' own sign, and leave the Fermi level within 0.5 eV of the gap.", "Doping only moves the Fermi level in the static crystal's bands, which is crude at 10²¹ per cm³. Phonon drag and polarons are left out, and whether the crystal can be so doped or so heated isn't calculated.", "The remaining notes are on the crystal's structure and ground state.", "In a wide-gap oxide of Ti, V, Nb, Ta, Mo or W, the gap in r²SCAN is typically 0 to 15% below the measured edge of absorption, by our tests."], "caution": "Some of these results are doubtful; see the notes after them.", "values": {"net_doping_per_cm3": [1e+18, 1e+19, 1e+20, 1e+21], "seebeck_coefficient_microvolt_per_K": {"300 K": [-732, -533, -335, -136], "600 K": [-770, -571, -372, -169], "900 K": [-792, -594, -395, -193]}, "seebeck_coefficient_with_scattering_by_density_of_states_microvolt_per_K": {"300 K": [-705, -508, -316, -149], "600 K": [-771, -572, -374, -173], "900 K": [-787, -589, -390, -186]}, "seebeck_coefficient_by_axis_microvolt_per_K": {"best conducting": {"300 K": [-737, -539, -340, -140], "600 K": [-771, -573, -374, -169], "900 K": [-790, -592, -393, -190]}, "second": {"300 K": [-670, -472, -274, -72], "600 K": [-723, -524, -326, -127], "900 K": [-856, -658, -467, -316]}, "third": {"300 K": [-656, -458, -260, -60], "600 K": [-764, -566, -370, -204], "900 K": [-800, -601, -397, -178]}}, "conductivity_over_relaxation_time_1e18_per_ohm_m_s": {"300 K": [0.0089, 0.089, 0.88, 8.3], "600 K": [0.0073, 0.073, 0.73, 6.8], "900 K": [0.0058, 0.058, 0.58, 5.3]}, "conductivity_over_relaxation_time_by_axis_1e18_per_ohm_m_s": {"best conducting": {"300 K": [0.025, 0.25, 2.5, 24], "600 K": [0.021, 0.21, 2.1, 20], "900 K": [0.017, 0.17, 1.6, 15]}, "second": {"300 K": [0.0012, 0.012, 0.11, 0.74], "600 K": [0.00063, 0.0063, 0.061, 0.47], "900 K": [0.00045, 0.0045, 0.044, 0.43]}, "third": {"300 K": [0.0008, 0.008, 0.075, 0.44], "600 K": [0.00043, 0.0043, 0.042, 0.34], "900 K": [0.0004, 0.004, 0.039, 0.33]}}, "fermi_level_above_the_conduction_band_bottom_eV": {"300 K": [-0.16, -0.1, -0.04, 0.04], "600 K": [-0.36, -0.25, -0.12, 0.01], "900 K": [-0.59, -0.41, -0.23, -0.04]}, "conductivity_mass_in_electron_masses": {"300 K": [3.2, 3.2, 3.2, 3.4], "600 K": [3.8, 3.8, 3.9, 4.1], "900 K": [4.9, 4.9, 4.9, 5.3]}, "seebeck_mass_in_electron_masses": {"300 K": [6.3, 6.3, 6.3, 5.3], "600 K": [4.2, 4.2, 4.2, 3.6], "900 K": [3.4, 3.4, 3.3, 3.0]}, "highest_power_factor_over_relaxation_time_1e10_W_per_m_K2_s": {"300 K": 17, "600 K": 20, "900 K": 20}, "doping_at_that_power_factor_per_cm3": {"300 K": 6e+20, "600 K": 8e+20, "900 K": 1e+21}, "seebeck_coefficient_at_that_power_factor_microvolt_per_K": {"300 K": -180, "600 K": -193, "900 K": -196}, "gap_of_these_bands_eV": 3.14}, "structure": {"cell": {"a": 8.294, "b": 5.205, "c": 7.739, "beta": 94.32}, "sites": [["Ba", "2a", 0, 0, 0], ["Ti", "2c", 0, 0, 0.5], ["P", "4i", 0.3655, 0, 0.7081], ["O", "4i", 0.2233, 0, 0.5696], ["O", "4i", 0.3158, 0, 0.8922], ["O", "8j", 0.03, 0.2591, 0.3204]], "relaxed_in": "r²SCAN", "starting_structure": "a calculated one from the Materials Project"}, "ground_state": {"method": "r²SCAN", "program": "dft", "energy_above_hull_meV_per_atom": 0, "magnetic_order": "none"}, "notes_on_the_results": {"notes": ["The bands have a gap of 3.14 eV, against a gap of 3.14 eV without spin–orbit coupling.", "Within 0.3 eV of their bottom, the conduction bands have minima at Γ (one valley), at the zone-boundary point k = (1, 0, 0) (one valley, 0.02 eV higher), at the zone-boundary point k = (1, 0, −0.5) (one valley, 0.23 eV higher) and at Γ (one valley, 0.30 eV higher). Here k is in the reciprocal axes of the conventional cell. Valleys with a barrier of under 15 meV between them count as one.", "The values without an axis are for grains of all orientations side by side. In so low a symmetry the axes are the conductivity's principal ones, which are found anew at each doping and temperature. It can conduct under 5% as well along the second and along the third as it does at best, so the coefficient there is of little use."]}, "run_times": {"this_property": ["r²SCAN+SOC single point with band energies, 2 runs (12 atoms, 63 k-points): 16 s (bands at 72 k-points) and 28 s (bands at 198 k-points) on 16 vCPUs (AMD EPYC).", "BoltzTraP2, band interpolation and Boltzmann transport (12 atoms, 9 bands, 238 irreducible k-points): 4 s on 4 vCPUs (Intel Xeon).", "BoltzTraP2, band interpolation and search for valleys (12 atoms, 9 bands, 238 irreducible k-points): 2 s on 4 vCPUs (AMD EPYC).", "Together these used 12 vCPU-minutes."]}}